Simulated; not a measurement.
{"formula": "C12H10Br2CdN4S4", "space_group": "P2_12_12", "property": "refractive index and optical absorption", "method": {"name": "r²SCAN+rVV10 by independent particles, moved to HSE06's gap, without excitons, local fields, phonons or spin–orbit coupling", "program": "dft", "known_error": "In our tests on three crystals of molecules or rare-gas atoms the refractive index was 6 to 9% too high, partly because their relaxed cells are denser than the measured ones."}, "notes": ["Local fields, which are strong in a molecule or a molecular ion, would lower the index most along its bonds, and can halve the birefringence.", "The onsets rest on HSE06's gap, which is too narrow in such crystals, and leave out excitons, which lower a real edge and so take back much of that error, or reverse it. In our two tests, that gap lay 0.3 and 0.4 eV above the measured edge of absorption.", "Coordinates of k are in the reciprocal axes of the conventional cell.", "The remaining notes are on the crystal's structure and ground state.", "In a crystal of molecules, the gap in r²SCAN+rVV10 was typically 35 to 45% narrower than by G₀W₀ in our tests."], "structure": {"cell": {"a": 10.907, "b": 16.499, "c": 4.932}, "sites": [["Cd", "2a", 0, 0, 0.2405], ["C", "4c", 0.0122, 0.3837, 0.2936], ["C", "4c", 0.0526, 0.2555, 0.5], ["C", "4c", 0.0829, 0.313, 0.3103], ["C", "4c", 0.0902, 0.6072, 0.4602], ["C", "4c", 0.1159, 0.6672, 0.6456], ["C", "4c", 0.1766, 0.8508, 0.2633], ["N", "4c", 0.0437, 0.7327, 0.6647], ["N", "4c", 0.182, 0.7981, 0.1044], ["H", "4c", 0.0675, 0.7751, 0.8092], ["H", "4c", 0.1025, 0.1994, 0.528], ["H", "4c", 0.1492, 0.5544, 0.4496], ["H", "4c", 0.161, 0.3031, 0.1779], ["H", "4c", 0.1921, 0.6639, 0.7867], ["S", "4c", 0.0652, 0.4559, 0.0585], ["S", "4c", 0.1677, 0.9224, 0.4954], ["Br", "4c", 0.1285, 0.0989, 0.945]], "relaxed_in": "r²SCAN+rVV10", "starting_structure": "a measured one from the Crystallography Open Database"}, "values": {"refractive_index_at_long_wavelengths": 1.92, "electronic_permittivity": 3.7, "refractive_index_at_589_nm": 1.99, "refractive_index_at_589_nm_by_polarisation": {"along a": 1.89, "along b": 2.11, "along c": 1.96}, "birefringence_at_long_wavelengths": 0.197, "birefringence_at_589_nm": 0.229, "abbe_number": 19, "onset_of_direct_absorption_at_1_per_μm_eV": 3.59, "onset_above_band_gap_eV": 0.23, "onset_of_direct_absorption_at_10_per_μm_eV": 4.18, "direct_absorption_at_589_nm_per_μm": 0, "efficiency_of_an_ideal_solar_cell_0.5_μm_thick_by_direct_absorption_percent": 0.9}, "ground_state": {"method": "r²SCAN+rVV10", "program": "dft", "energy_above_hull_meV_per_atom": 238, "magnetic_order": "none"}, "notes_on_the_results": {"notes": ["Every transition is moved up by 0.79 eV, which makes the least direct gap 3.52 eV, as in HSE06. The band gap in HSE06 is 3.36 eV, and without phonons nothing is absorbed between the two.", "The transition across r²SCAN+rVV10's least direct gap, at the zone-boundary point k = (0, 0, 0.5), is forbidden or nearly so: its Kane energy 2|p|²/m is under 0.01 eV. The first transition at that point whose mean Kane energy is 1 eV or more lies 0.94 eV higher.", "Some polarisation reaches 1 per μm at 3.57 eV, and at 3.67 eV all of them do, a spread of 0.10 eV. By axis, it is first reached at 3.61 eV along a, 3.57 eV along b and 3.67 eV along c.", "Up to 11 eV, the mean ε₂, smoothed by 0.1 eV, has 6 peaks, of which the lowest in energy and the most prominent are 2.7 at 4.5 eV, 4.6 at 5.7 eV, 6.0 at 6.6 eV and 3.2 at 8.5 eV."]}, "run_times": {"this_property": ["HSE06 single point with band energies (66 atoms, 8 k-points, bands at 5 k-points): 83 s on 32 vCPUs (Intel Xeon).", "r²SCAN+rVV10 single point with independent-particle optics (66 atoms, 20 k-points, 10-point k-mesh for the optics, 327 bands, k·p interpolation between the k-points): 98 s on 16 vCPUs (Intel Xeon).", "r²SCAN+rVV10 single point with independent-particle optics (66 atoms, 20 k-points, 1 k-point for the optics, 101 empty bands): 83 s on 16 vCPUs (Intel Xeon).", "Together these used 93 vCPU-minutes."]}}